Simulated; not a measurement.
{"formula": "Sc2Ni12Ge7", "space_group": "P-6", "property": "relaxed structure and formation energy", "method": {"name": "r²SCAN", "program": "dft", "known_error": "On alloys and other crystals with few anions or none in our tests, it missed measured formation enthalpies by 0.05 eV per atom and volumes by 1.5% on average. Its competing phases and elements may have used any of our builds. Put on one zero, their energies agreed within 0.13 meV per atom in nine of ten, but about one magnetic run in fifty ended in another state."}, "notes": ["A learned potential took the relaxation's first steps, and DFT finished it. No distortion of lower symmetry was looked for, except any that an order of spins or orbitals brings, so the crystal may be unstable against one.", "The hull is built from a list of measured and predicted phases of these elements, in the same method. Most of those were relaxed by a learned potential and then loosely by DFT, which in a few left the potential's cell as it was.", "In our tests the cohesive energies of 22 transition metals missed by 0.4 eV per atom on average, and a compound carries its elements' errors in proportion.", "The states at the Fermi level are averaged over about 0.1 eV.", "A label such as Sc1 counts that element's sites, in the structure's order.", "The formation energy is relative to hcp Sc (ferromagnetic in r²SCAN, unlike the real metal; the moments lower that metal by about 40 meV per Sc atom), ferromagnetic fcc Ni and diamond Ge.", "Our list of phases has no other structure of this formula, so none was compared."], "structure": {"cell": {"a": 9.341, "c": 3.611}, "sites": [["Sc", "1a", 0, 0, 0], ["Sc", "1d", "1/3", "2/3", 0.5], ["Ni", "3j", 0.1075, 0.3877, 0], ["Ni", "3j", 0.3867, 0.2113, 0], ["Ni", "3k", 0.0459, 0.7624, 0.5], ["Ni", "3k", 0.5429, 0.1172, 0.5], ["Ge", "1e", "2/3", "1/3", 0], ["Ge", "3j", 0.0738, 0.6139, 0], ["Ge", "3k", 0.254, 0.0387, 0.5]], "relaxed_in": "r²SCAN", "before_relaxation": {"source": "a calculated one from the Alexandria database", "space_group": "P-6", "cell": {"a": 9.439, "c": 3.645}, "sites": [["Sc", "1a", 0, 0, 0], ["Sc", "1d", "1/3", "2/3", 0.5], ["Ni", "3j", 0.1096, 0.3874, 0], ["Ni", "3j", 0.386, 0.2103, 0], ["Ni", "3k", 0.0451, 0.7608, 0.5], ["Ni", "3k", 0.5441, 0.1195, 0.5], ["Ge", "1e", "2/3", "1/3", 0], ["Ge", "3j", 0.073, 0.6116, 0], ["Ge", "3k", 0.253, 0.0376, 0.5]]}}, "values": {"formation_energy_eV_per_atom": -0.451, "energy_above_hull_meV_per_atom": 0, "cohesive_energy_eV_per_atom": 4.79, "band_gap_eV": 0.0, "states_at_fermi_level_per_eV_per_atom": 0.38, "unenhanced_sommerfeld_coefficient_mJ_per_K2_per_mol_of_atoms": 0.89, "density_g_per_cm3": 7.93, "volume_Å3_per_atom": 12.99, "magnetic_order": "none", "dimensions_of_bonding": 3, "is_polar": false, "nearest_neighbours_Å": {"Ni–Ge": 2.27, "Sc–Ge": 2.86}, "neighbours": {"Sc1": "6 Ge at 2.86 Å, 12 Ni (6 at 3.05, 3 at 3.13 and 3 at 3.24 Å) and 2 Sc at 3.61 Å", "Sc2": "6 Ge at 2.86 Å, 9 Ni (6 at 3.00 and 3 at 3.23 Å) and 2 Sc at 3.61 Å", "Ni1": "4 Ge (1 at 2.29, 1 at 2.34 and 2 at 2.35 Å), 5 Ni (2 at 2.62, 1 at 2.63 and 2 at 2.92 Å) and 3 Sc (2 at 3.00 and 1 at 3.24 Å)", "Ni2": "4 Ge (1 at 2.27, 2 at 2.32 and 1 at 2.33 Å), 7 Ni at 2.57 to 2.75 Å and 1 Sc at 3.13 Å", "Ni3": "4 Ge (1 at 2.33 and 3 at 2.37 Å), 5 Ni (2 at 2.57, 2 at 2.62 and 1 at 2.72 Å) and 3 Sc (2 at 3.05 and 1 at 3.23 Å)", "Ni4": "5 Ge (1 at 2.42, 2 at 2.52 and 2 at 2.53 Å) and 9 Ni at 2.72 to 3.04 Å", "Ge1": "9 Ni (3 at 2.27 and 6 at 2.52 Å) [tricapped trigonal prism]", "Ge2": "7 Ni at 2.29 to 2.53 Å and 2 Sc at 2.86 Å", "Ge3": "7 Ni at 2.32 to 2.42 Å and 2 Sc at 2.86 Å"}, "shortest_distances_of_other_pairs_Å": {"Ge–Ge": 3.37}, "lowest_mixture_of_other_formulas": [{"formula": "ScNi6Ge4", "space_group": "P-6m2", "share_of_atoms": 0.599, "formation_energy_eV_per_atom": -0.443, "structure_is_from": "OQMD"}, {"formula": "Sc6Ni18Ge11", "space_group": "Immm", "share_of_atoms": 0.238, "formation_energy_eV_per_atom": -0.58, "structure_is_from": "the Materials Project"}, {"formula": "Ni3Ge", "space_group": "Pm-3m", "share_of_atoms": 0.163, "formation_energy_eV_per_atom": -0.244, "structure_is_from": "the Materials Project"}], "energy_above_that_mixture_meV_per_atom": -8}, "notes_on_the_results": {"notes": ["The relaxed crystal is itself among the listed phases, one from Alexandria.", "No lower state came from starting with parallel spins."]}, "run_times": {"relaxation_and_ground_state": ["The learned potential PET-OMat, first guess at the structure, which DFT may not use (21 atoms): 10 s on 4 vCPUs (AMD EPYC).", "r²SCAN single point, 2 runs (21 atoms): 54 s (160 k-points, light settings) and 80 s (63 k-points, spin-polarised) on 4 vCPUs (Intel Xeon).", "r²SCAN single point, 3 runs (21 atoms): from 14 s to 14 s (both of those: 160 k-points, spin-polarised, light settings) on 16 vCPUs (AMD EPYC), summing to 42 s.", "r²SCAN relaxation (21 atoms, 160 k-points, 6 steps): 19 s on 16 vCPUs (AMD EPYC).", "r²SCAN single point with band energies (21 atoms, 275 k-points, bands at 118 k-points): 26 s on 16 vCPUs (AMD EPYC).", "Together these used 33 vCPU-minutes."]}}